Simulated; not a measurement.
{"formula": "Ag3ReBr2Cl6", "space_group": "C2/m", "property": "plasma frequency and Fermi velocity", "method": {"name": "r²SCAN+rVV10", "program": "The DFT code and BoltzTraP2 26.3.1", "known_error": "In our tests on 28 metals, its plasma frequencies missed the measured ones by 13% in the median and were mostly too high, most of all in the magnets Fe and FeSn, at 1.7 and 2.6 times the measured."}, "notes": ["BoltzTraP2 interpolated the bands from 554 irreducible k-points. The sums over the Fermi surface are at 300 K, without spin–orbit coupling. The plasma frequency is Drude's, unscreened. All electrons are taken to have one mean free path λ, which isn't calculated. Correlations that make electrons heavier are left out.", "These are the figures of the magnetic order that is given, and can change much with that order.", "The remaining notes are on the crystal's structure and ground state.", "Without a U, r²SCAN+rVV10 can turn an insulating oxide or halide with moments into a metal.", "The magnetic orders were compared without spin–orbit coupling, which is strong on Re, and can change which is lowest.", "r²SCAN+rVV10 can give a metal moments that are too large, or that the real one lacks, and can choose the wrong order."], "values": {"plasma_frequency_eV": 1.32, "rms_fermi_velocity_1e5_m_per_s": 2.23, "resistivity_times_mean_free_path_1e-16_ohm_m2": 69.0, "lowest_plasma_frequency_eV": 0.64, "highest_plasma_frequency_eV": 1.79, "resistivity_times_mean_free_path_along_best_axis_1e-16_ohm_m2": 41.9, "resistivity_times_mean_free_path_along_worst_axis_1e-16_ohm_m2": 232, "spin_polarisation_of_current_percent": 100}, "structure": {"cell": {"a": 14.086, "b": 7.224, "c": 5.703, "beta": 93.25}, "sites": [["Ag", "2a", 0, 0, 0], ["Ag", "4f", 0.25, 0.25, 0.5], ["Re", "2d", 0, 0.5, 0.5], ["Br", "4i", 0.1813, 0, 0.2073], ["Cl", "4i", 0.3734, 0, 0.7447], ["Cl", "8j", 0.0775, 0.2687, 0.7275]], "relaxed_in": "r²SCAN+rVV10", "starting_structure": "a calculated one from the Alexandria database"}, "ground_state": {"method": "r²SCAN+rVV10", "program": "dft", "energy_above_hull_meV_per_atom": 0, "magnetic_order": "ferromagnetic"}, "notes_on_the_results": {"notes": ["The plasma frequency is 1.79 eV normal to the bc plane, 1.27 along b and 0.64 along c, with a root mean square of 1.32.", "The resistivity times λ is 41.9 × 10⁻¹⁶ Ω m² along a, 65.2 along b and 232 normal to the ab plane, with a harmonic mean of 69.0.", "The mean plasma frequency is 1.32 eV for the majority spin and 0.01 eV for the minority spin, which add in squares. In these sums the two spins have 0.33 and 0.00 states per eV and atom. With one relaxation time, the current's spin polarisation is 100%, in favour of the majority spin.", "The remaining notes are on the crystal's structure and ground state.", "The ground state's Fermi level lies about 0.5 eV below a gap of about 0.5 eV, with 1 hole between them for every 12 atoms."]}, "run_times": {"this_property": ["r²SCAN+rVV10 single point with band energies, 6 runs (12 atoms, 480 k-points, spin-polarised): from 40 s (bands at 78 k-points) to 2.5 min (bands at 277 k-points) on 16 vCPUs (Intel Xeon), summing to 6.6 min.", "BoltzTraP2, band interpolation and Boltzmann transport, 3 runs (12 atoms, 6 bands): from 2 s (78 irreducible k-points) to 3 s (554 irreducible k-points) on 4 vCPUs, summing to 8 s.", "Together these used 1.8 vCPU-hours."]}}